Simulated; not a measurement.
{"film": "amorphous In–Ga–Zn oxide (In:Ga:Zn = 2:1:3)", "defect": "one added H", "method": "Plane-wave PAW DFT in VASP 6.6.1, with the potentials In_d, Ga_d_GW, Zn, O and H, at 450 eV, in a periodic amorphous cell of about 72 metal atoms, made self-consistent at the one k-point (¼, ¼, ¼). Each run begins with a rough one in PBEsol, which in a charged cell gives a BRMIX warning, as it starts from neutral atoms. Every run is a single point at a structure that r²SCAN relaxed in our DFT code, in a cell that a learned potential had quenched. A defect's structure is a minimum from a search about one site. It needn't be the lowest there, nor its charge the stable one. The cell has one defect for about 100 O, and a uniform background cancels any charge. Its O are matched to the perfect film's by the least movement, which also names any vacant site, and a distance from the defect is from the nearest of that site and its H. The O K edge is the absorption of X-rays by one O's 1s electron, in the dipole approximation, as the mean of three polarisations. The cell is made self-consistent, without spin, with a whole 1s electron or half of one taken from that O and from the cell, in the meta-GGA r²SCAN or LAK. With that density held, the empty levels are found at four special k-points. A line's energy is its level, plus the cost in total energy of the whole hole in the same functional, plus one constant for each method, which puts crystalline ZnO's highest peak at 537.6 eV, the median of seven published spectra, which span 1.1 eV. Lines are Gaussians, 1 eV wide at half height, and there are no vibrations or excitations of a second electron. Everything is for 528 to 548 eV. The edge is where the cross-section first reaches 0.25 Mb, the mean energy is weighted by it, and a peak is a maximum that stands out by 3% of the highest. An initial-state shift is the depth of r²SCAN's 1s level with no hole, less the mean in the perfect cell. For that, the levels of the half of the atoms that lie furthest from the defect are aligned with the perfect cell's. The O is the hydroxyl's, or at a vacancy the one within 4 Å whose level the vacancy changes most, up or down. It's compared with the O at the same site of the perfect film. A film's spectrum would be the mean over all its O. The initial-state shifts aren't corrected for the charged defect's periodic images or background. In, Ga and Zn count as bonded to O within 2.65, 2.35 and 2.5 Å, and to H within 2.45, 2.2 and 2.25, and H to O within 1.3.", "film's_making": "The film is modelled by 7 cubic, periodic and stoichiometric cells of 162 atoms, with no surface and no hydrogen of their own. A learned potential cooled each from a melt, at 10 K/ps from 1,900 to 700 K, at no pressure. 3 more of this film's cells were dropped for beginning to crystallise. r²SCAN relaxed the cells to zero pressure, though a cube keeps a shear stress of about 1 GPa, and aged them: it put a vacancy (neutral, and +2) or a proton at each O, or a hydride beside each metal atom, relaxed, undid that and relaxed again, and kept any form that was over 0.04 eV lower with no O–O or metal–metal bond. A wider search can still find lower ones. A sputtered or ALD film isn't made so, and its structure may differ.", "known_errors": "At three sites in r²SCAN with a whole hole, a 3×3×3 mesh in place of the four k-points changed the cross-section by 1% on average, and moved the edge and peaks by at most 0.1 eV, though a faint peak can come or go. No larger cell was tried, and no second code has repeated a spectrum.", "lab_check": "Six measured peaks of crystalline β-Ga₂O₃, In₂O₃ and Mg(OH)₂ were compared with our nearest ones. On the scale that we had fixed beforehand, from the highest peaks of ZnO and MgO, r²SCAN's with a whole hole were 1.0 eV off on average, or 30% of the peaks' spacing, which misses our bar of 15%. That matched different peaks of MgO, so after seeing the spectra we set the scale here on ZnO alone. On it the miss is 0.5 eV (15%) with a whole hole in either functional, which is no fresh test. Half a hole does as well on the oxides, but gives no separate first peak in the hydroxide. The heights weren't checked, and we found no measured spectrum of a film like these or of a defect.", "series": "O K edges: added H atoms in amorphous In–Ga–Zn oxide (In:Ga:Zn = 2:1:3)", "cell": {"name": "cell 2, site 155", "atoms_with_no_defect": "In24 Ga12 Zn36 O90", "side_Å": 12.63, "film's_density_g/cm³": 6.06}, "charge": "+1", "hydrogen_is": "a hydroxyl", "atoms_within_4_Å_of_the_defect_or_described_below,_by_their_numbers_in_this_cell,_xyz_in_Å": "H 162: 0.00 0.00 0.00; O 133: -0.89 0.41 0.01; O 89: 1.76 -0.50 -0.66; Zn 60: -2.17 -1.12 -0.25; Zn 68: -0.73 2.13 -1.03; In 6: 2.22 -0.18 1.48; Zn 63: -1.60 1.36 1.66; O 151: -1.11 -2.44 0.90; O 142: 1.74 1.86 1.25; In 1: 1.13 0.35 -2.75; O 135: 0.84 -1.04 2.69; O 140: 0.93 2.27 -1.94; Ga 27: -0.95 -1.65 2.63; O 88: -2.09 -0.19 2.63; Ga 35: 2.53 -2.16 -0.72; O 155: -1.91 -2.19 -1.87; Zn 59: 2.29 2.58 -0.54; O 82: -1.19 0.38 -3.29; O 115: -0.56 3.56 0.39; Ga 34: 0.58 3.14 1.84; O 153: -2.53 2.27 -1.58; O 83: 0.68 -1.67 -3.29; Ga 30: -1.16 -1.47 -3.41; O 147: -0.67 2.43 3.04; In 14: -0.76 -3.81 -0.75", "O": "atom 133", "is": "a hydroxyl's O", "neighbours_(and_how_many_O_each_metal_has)": "Zn at 2.01 Å (4 O), Zn at 2.02 Å (4 O), Zn at 2.04 Å (4 O); H at 0.979 Å", "from_the_defect_Å": 0.98, "in_the_perfect_film": "Zn at 1.93 Å (4 O), Zn at 1.93 Å (4 O), Zn at 1.93 Å (4 O)", "moved_from_there_Å": 0.27, "initial-state_shift_in_r²SCAN_eV": 1.46, "of_which_the_change_from_the_perfect_film_eV": 1.61, "absorption_in_the_perfect_film": {"cross-section_in_Mb_at_every_0.5_eV_from_528_eV": {"r²SCAN, whole hole": "0.00 0.00 0.00 0.00 0.01 0.02 0.08 0.21 0.43 0.60 0.71 0.77 0.82 0.87 0.87 0.88 1.00 1.12 1.14 0.90 0.60 0.45 0.38 0.36 0.39 0.40 0.34 0.28 0.29 0.29 0.28 0.29 0.32 0.33 0.34 0.36 0.42 0.47 0.50 0.49 0.50", "r²SCAN, half a hole": "0.00 0.00 0.00 0.00 0.02 0.06 0.14 0.28 0.43 0.55 0.62 0.70 0.83 0.86 0.84 0.94 1.17 1.43 1.46 1.19 0.84 0.61 0.53 0.53 0.57 0.51 0.41 0.39 0.36 0.33 0.32 0.35 0.36 0.36 0.38 0.42 0.47 0.51 0.52 0.55 0.54", "LAK, whole hole": "0.00 0.00 0.00 0.00 0.01 0.03 0.09 0.24 0.45 0.61 0.71 0.76 0.81 0.85 0.85 0.87 0.98 1.10 1.10 0.84 0.56 0.43 0.36 0.35 0.38 0.38 0.33 0.28 0.28 0.28 0.27 0.28 0.31 0.32 0.33 0.36 0.40 0.45 0.48 0.49 0.49"}, "peaks_in_eV_(and_Mb)": {"r²SCAN, whole hole": "536.8 (1.16), 540.3 (0.40)", "r²SCAN, half a hole": "536.8 (1.49)", "LAK, whole hole": "536.7 (1.12), 540.3 (0.39)"}, "edge_eV": {"r²SCAN, whole hole": 531.61, "r²SCAN, half a hole": 531.42, "LAK, whole hole": 531.54}, "mean_energy_eV": {"r²SCAN, whole hole": 538.4, "r²SCAN, half a hole": 538.54, "LAK, whole hole": 538.35}}, "absorption_with_the_defect": {"cross-section_in_Mb_at_every_0.5_eV_from_528_eV": {"r²SCAN, whole hole": "0.00 0.00 0.00 0.00 0.00 0.00 0.00 0.00 0.00 0.01 0.03 0.08 0.20 0.39 0.58 0.79 1.01 1.34 1.50 1.24 1.22 1.50 1.48 1.12 0.80 0.61 0.49 0.47 0.49 0.45 0.41 0.39 0.35 0.32 0.32 0.30 0.29 0.31 0.31 0.31 0.35", "r²SCAN, half a hole": "0.00 0.00 0.00 0.00 0.00 0.00 0.00 0.00 0.00 0.02 0.05 0.11 0.20 0.29 0.40 0.52 0.70 0.92 0.97 0.93 1.13 1.53 1.74 1.59 1.30 0.96 0.78 0.82 0.83 0.73 0.66 0.57 0.49 0.44 0.38 0.36 0.37 0.37 0.36 0.38 0.42", "LAK, whole hole": "0.00 0.00 0.00 0.00 0.00 0.00 0.00 0.00 0.00 0.01 0.03 0.08 0.19 0.37 0.59 0.83 1.05 1.34 1.51 1.25 1.14 1.41 1.44 1.12 0.81 0.61 0.48 0.44 0.46 0.45 0.39 0.37 0.35 0.32 0.31 0.30 0.28 0.29 0.30 0.30 0.33"}, "peaks_in_eV_(and_Mb)": {"r²SCAN, whole hole": "536.9 (1.51), 538.7 (1.55)", "r²SCAN, half a hole": "539.0 (1.74), 541.8 (0.85)", "LAK, whole hole": "536.9 (1.51), 538.8 (1.49)"}, "edge_eV": {"r²SCAN, whole hole": 534.15, "r²SCAN, half a hole": 534.29, "LAK, whole hole": 534.18}, "mean_energy_eV": {"r²SCAN, whole hole": 539.4, "r²SCAN, half a hole": 540.14, "LAK, whole hole": 539.36}}, "change_from_the_perfect_film_eV": {"edge": {"r²SCAN, whole hole": 2.54, "r²SCAN, half a hole": 2.87, "LAK, whole hole": 2.64}, "mean energy": {"r²SCAN, whole hole": 0.99, "r²SCAN, half a hole": 1.6, "LAK, whole hole": 1.01}}, "run_times": ["r²SCAN ground state, with core levels and field gradients, in VASP, 2 runs (162 to 163 atoms): 790 to 1,687 s each on 16 vCPUs (AMD EPYC, Intel Xeon).", "r²SCAN single point with a core hole, and its absorption at that density, in VASP, 2 runs (162 to 163 atoms): 1,694 to 1,789 s each on 16 vCPUs (AMD EPYC).", "r²SCAN single point with half a core hole, and its absorption at that density, in VASP, 2 runs (162 to 163 atoms): 2,694 to 4,142 s each on 16 vCPUs (AMD EPYC).", "LAK single point with a core hole, and its absorption at that density, in VASP, 2 runs (162 to 163 atoms): 1,748 to 1,838 s each on 16 vCPUs (Intel Xeon).", "LAK ground state, with core levels and field gradients, in VASP, 2 runs (162 to 163 atoms): 448 to 655 s each on 16 vCPUs (AMD EPYC, Intel Xeon)."]}